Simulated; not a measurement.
{"formula": "LaEuZr2O7", "space_group": "Imma", "property": "band gap", "method": {"name": "HSE06, without phonons or spin–orbit coupling", "program": "dft", "known_error": "We have no test on trivalent europium, whose empty 4f level may set the gap, and in our tests on three chalcogenides of divalent europium, whose gaps start from 4f levels, HSE06 was 1 to 1.5 eV narrower than the measured gap."}, "notes": ["The least direct gap is taken within one spin.", "HSE06 with spin–orbit coupling isn't set up here for magnets.", "Spin–orbit coupling, which is left out, splits a partly filled f shell, and may change this gap markedly.", "Coordinates of k are in the reciprocal axes of the conventional cell.", "The remaining notes are on the crystal's structure and ground state.", "r²SCAN puts Eu's filled 4f levels too high, which narrows the gap of a compound of divalent Eu or closes it, and its volume can be 5% too small. It also binds trivalent Eu too weakly, by about 0.6 eV for each Eu atom beyond its usual error, in our test against measurement.", "r²SCAN can choose the wrong magnetic order, or give one to a crystal that really has none."], "caution": "The crystal's structure or ground state is in some doubt; see the notes after the results.", "structure": {"cell": {"a": 7.568, "b": 7.58, "c": 10.718}, "sites": [["La", "4a", 0, 0, 0], ["Eu", "4c", 0.25, 0.25, 0.25], ["Zr", "4b", 0, 0, 0.5], ["Zr", "4d", 0.25, 0.25, 0.75], ["O", "4e", 0, 0.25, 0.1326], ["O", "4e", 0, 0.25, 0.416], ["O", "4e", 0, 0.25, 0.8335], ["O", "16j", 0.2082, 0.0403, 0.6258]], "relaxed_in": "r²SCAN", "starting_structure": "a guess, made by putting other elements into another crystal's structure, and relaxing or resizing it with learned potentials"}, "values": {"band_gap_eV": 2.99, "gap_type": "indirect, but nearly direct", "valence_top_at": "zone-boundary point k = (0, 0, 1)", "conduction_bottom_at": "Γ", "least_direct_gap_eV": 3.02, "least_direct_gap_at": "zone-boundary point k = (0, 0, 1)", "band_gap_with_spin_orbit_eV": null}, "ground_state": {"method": "r²SCAN", "program": "dft", "energy_above_hull_meV_per_atom": 2, "band_gap_eV": 0.6, "magnetic_order": "ferromagnetic", "kind_of_order_is_decided_in_this_method": false}, "notes_on_the_results": {"notes": ["Both edges belong to the majority spin.", "The remaining notes are on the crystal's structure and ground state.", "Its Eu has a moment of about 6 μB, which marks it as trivalent, or nearly so. The real trivalent ion has no moment in its ground state, since its orbital moment, which is left out here, cancels its spin. r²SCAN also puts its one empty majority-spin 4f level at or just above the Fermi level, which closes any real gap or makes it far too narrow.", "The magnetic order is undecided, since the lowest states are too close to rank with confidence.", "The gap depends on the order: in r²SCAN and on the same k-points, another state, with opposed spins and no net moment, has a gap that is 0.06 eV wider."]}, "run_times": {"this_property": ["HSE06 single point with band energies (22 atoms, 3×3×3 k-mesh, bands at 6 k-points, spin-polarised): 1.9 min on 16 vCPUs (Intel Xeon)."]}}